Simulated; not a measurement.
{"formula": "Co2Fe3Sn(PO4)6", "space_group": "P1", "property": "magnetic ground state among collinear orders", "method": {"name": "r²SCAN+U (U = 2.3 eV on Co and 2.5 eV on Fe)", "program": "dft", "known_error": "On oxides and halides with a U in our tests, it told rightly whether a magnet has a net moment or is an antiferromagnet in 158 of 184, missed measured ordered moments by 0.3 μB on average, and gave an order to 10 of 11 that really have none. Its competing phases and elements may have used any of our builds. Put on one zero, their energies agreed within 0.13 meV per atom in nine of ten, but about one magnetic run in fifty ended in another state."}, "notes": ["The moments are spins alone, and a site's is that within a sphere whose radius is about 0.4 of its atom's shortest bond.", "A label such as Co2 counts that element's sites, in the structure's order.", "The values with spin–orbit coupling rest on a further run, with no atom moved and the spins started along c. All the others leave it out.", "With a U, an order of the d orbitals can distort a crystal far more than it really does."], "caution": "Some of these results are doubtful; see the notes after them.", "values": {"magnetic_order": "ferrimagnetic", "kind_of_order_is_decided_in_this_method": false, "net_moment_μB_per_formula_unit": 2.0, "magnetisation_T": 0.053, "site_moments_μB": {"Co2": 2.69, "Co1": 2.89, "Fe2": 4.0, "Fe1": -3.97, "Fe3": -3.98, "O7": 0.04, "O1": -0.08, "O9": -0.05, "O5": -0.07, "O14": 0.03, "O8": 0.09, "O4": 0.09, "O13": 0.09, "O16": -0.04, "O20": -0.06, "O24": -0.07, "O6": 0.09, "O11": 0.11, "O15": 0.09}, "spin_polarisation_at_fermi_level_percent": -93, "whole_band_gap_of_the_insulating_spin_eV": 2.98, "with_spin_orbit": {"sizes_of_spin_moments_μB": {"Co": {"from": 2.69, "to": 2.88}, "Fe": 3.98}, "net_spin_moment_μB_per_formula_unit": 2.0}, "without_it_on_the_same_k_points": {"sizes_of_spin_moments_μB": {"Co": {"from": 2.69, "to": 2.89}, "Fe": 3.98}, "net_spin_moment_μB_per_formula_unit": 2.0}, "list_of_orders": [{"order": "parallel spins", "energy_meV_per_magnetic_atom": 0}, {"order": "spins opposed in all of the Co2–Fe2 pairs at 2.93 Å, none of the Co1–Fe1 pairs at 2.99 Å, all of the Fe1–Fe2 pairs at 4.33 Å and all of the Co1–Fe2 pairs at 4.98 Å", "energy_meV_per_magnetic_atom": 0.4}, {"order": "spins opposed in all of the Co2–Fe2 pairs at 2.93 Å, none of the Co1–Fe1 pairs at 2.99 Å, none of the Fe1–Fe2 pairs at 4.33 Å and none of the Co1–Fe2 pairs at 4.98 Å", "energy_meV_per_magnetic_atom": 0.6}, {"order": "the ground state's order (spins opposed in none of the Co2–Fe2 pairs at 2.93 Å, all of the Co1–Fe1 pairs at 2.99 Å, all of the Fe1–Fe2 pairs at 4.33 Å and none of the Co1–Fe2 pairs at 4.98 Å)", "energy_meV_per_magnetic_atom": 3.3}, {"order": "Co opposed to Fe (spins opposed in all of the Co2–Fe2 pairs at 2.93 Å, all of the Co1–Fe1 pairs at 2.99 Å, none of the Fe1–Fe2 pairs at 4.33 Å and all of the Co1–Fe2 pairs at 4.98 Å)", "energy_meV_per_magnetic_atom": 3.6}]}, "structure": {"cell": {"a": 8.433, "b": 8.455, "c": 8.469, "alpha": 61.03, "beta": 61.09, "gamma": 61.21}, "sites": [["Co", "1a", 0, 0, 0], ["Co", "1a", 0.4946, 0.4952, 0.4966], ["Fe", "1a", 0.1445, 0.147, 0.1449], ["Fe", "1a", 0.353, 0.3553, 0.354], ["Fe", "1a", 0.8541, 0.8558, 0.8533], ["Sn", "1a", 0.6424, 0.6426, 0.6405], ["P", "1a", 0.0466, 0.4504, 0.7514], ["P", "1a", 0.2453, 0.957, 0.546], ["P", "1a", 0.449, 0.7521, 0.0464], ["P", "1a", 0.5467, 0.2464, 0.9568], ["P", "1a", 0.7508, 0.0502, 0.4494], ["P", "1a", 0.9569, 0.5486, 0.2448], ["O", "1a", 0.0004, 0.3933, 0.1751], ["O", "1a", 0.0609, 0.2518, 0.9092], ["O", "1a", 0.089, 0.941, 0.7455], ["O", "1a", 0.1075, 0.5087, 0.3193], ["O", "1a", 0.1761, 0.9976, 0.3913], ["O", "1a", 0.2426, 0.439, 0.592], ["O", "1a", 0.2488, 0.9076, 0.0612], ["O", "1a", 0.319, 0.1093, 0.5035], ["O", "1a", 0.3939, 0.173, 0.998], ["O", "1a", 0.4037, 0.7555, 0.5598], ["O", "1a", 0.4373, 0.5935, 0.2418], ["O", "1a", 0.4867, 0.6831, 0.8914], ["O", "1a", 0.5011, 0.3211, 0.1088], ["O", "1a", 0.5584, 0.405, 0.7557], ["O", "1a", 0.5916, 0.2458, 0.4351], ["O", "1a", 0.6052, 0.8249, 0.9974], ["O", "1a", 0.6826, 0.8942, 0.4854], ["O", "1a", 0.7477, 0.0928, 0.94], ["O", "1a", 0.7548, 0.5604, 0.4033], ["O", "1a", 0.8182, 0.003, 0.608], ["O", "1a", 0.8925, 0.4825, 0.6829], ["O", "1a", 0.9093, 0.063, 0.2513], ["O", "1a", 0.9401, 0.7485, 0.0889], ["O", "1a", 0.9948, 0.6102, 0.819]], "relaxed_in": "r²SCAN+U (U = 2.3 eV on Co and 2.5 eV on Fe)", "starting_structure": "a calculated one from the Alexandria database"}, "ground_state": {"method": "r²SCAN+U", "program": "dft", "energy_above_hull_meV_per_atom": 46}, "notes_on_the_results": {"notes": ["By their coarse meshes of k-points, the list's energies can be several meV off.", "The polarisation is averaged over about 0.1 eV, and is negative since it favours the minority spin.", "The crystal's structure is within 0.1 Å of space group R3.", "The crystal's relaxation began in space group R3 with 36 atoms in the primitive cell, and didn't keep that symmetry.", "The magnetic order is undecided, since the lowest states are too close to rank with confidence. One of them has a net moment of 14.4 μB per formula unit, and the values are for another. Spins are parallel out to 2.90 Å, and opposed in all of the Co1–Fe1 pairs at 2.99 Å and in all of the Co1–Fe3 pairs at 2.99 Å.", "This is the lowest state found from 43 collinear starts. The list's distances and energies, per Co or Fe atom, are from rougher runs with fewer k-points, on the structure relaxed from parallel spins. With the two compared states relaxed and with the full k-points, this state lies 6.4 meV per Co or Fe atom below parallel spins. The list leaves out further states, from +2.0 up.", "The electrons with a U may settle in several states, and this is the lowest that a search found in this cell. The orbitals with a U have less symmetry than the starting structure, and the atoms were free to follow. A run that starts from free atoms' orbitals, with high parallel spins, ends instead in another metallic state. That lies 30 meV per atom above the lowest state that a search of the orbitals finds, with both on a starting guess that a learned potential had relaxed and DFT hadn't.", "The ground state's Fermi level lies about 0.1 eV below a gap of about 2.4 eV, with 1 hole between them for every 36 atoms. A functional without exact exchange, or a high symmetry, can spread out a carrier that the real crystal traps. It is a half-metal, with its gap in the majority spin. The polarisation's average reaches an edge of that gap, so the polarisation isn't a half-metal's 100% in the other spin, and the crystal may only be near one.", "The crystal comes out as a metal with its U, which suits insulators: a U favours moments, and an order of charges or orbitals that would open a gap can be missed."]}}